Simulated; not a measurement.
{"formula": "Al2Se2S", "space_group": "Imm2", "property": "refractive index and optical absorption", "method": {"name": "r²SCAN+rVV10 by independent particles, moved to HSE06's gap, without excitons, local fields, phonons or spin–orbit coupling", "program": "dft", "known_error": "In our tests on 54 crystals with direct gaps over 1.2 eV, it missed the refractive index measured below the gap by 3% on average, while Abbe numbers were about a quarter too high, and absorption near the edge was often only half the measured."}, "notes": ["The onsets share the error of HSE06's gap. In our tests on 150 semiconductors to which it gave 1 to 4 eV, HSE06 missed the measured gap by 0.3 eV on average, and was up to about 1 eV too narrow in ionic ones.", "Coordinates of k are in the reciprocal axes of the conventional cell.", "The remaining notes are on the crystal's structure and ground state.", "The gap in r²SCAN+rVV10 is typically 20 to 30% too narrow, by our tests."], "structure": {"cell": {"a": 3.814, "b": 11.353, "c": 5.498}, "sites": [["Al", "4d", 0, 0.1558, 0], ["Se", "4d", 0, 0.3386, 0.2267], ["S", "2a", 0, 0, 0.2333]], "relaxed_in": "r²SCAN+rVV10", "starting_structure": "a calculated one, made by putting other elements into a structure from the Materials Project or the Crystallography Open Database and relaxing it with the learned potential PET-OMat"}, "values": {"refractive_index_at_long_wavelengths": 2.28, "electronic_permittivity": 5.18, "refractive_index_at_589_nm": 2.37, "refractive_index_at_589_nm_by_polarisation": {"along a": 2.36, "along b": 2.36, "along c": 2.38}, "birefringence_at_long_wavelengths": 0.013, "birefringence_at_589_nm": 0.013, "abbe_number": 20, "onset_of_direct_absorption_at_1_per_μm_eV": 3.78, "onset_above_band_gap_eV": 0.61, "onset_of_direct_absorption_at_10_per_μm_eV": 4.79, "direct_absorption_at_589_nm_per_μm": 0, "efficiency_of_an_ideal_solar_cell_0.5_μm_thick_by_direct_absorption_percent": 0.4}, "ground_state": {"method": "r²SCAN+rVV10", "program": "dft", "energy_above_hull_meV_per_atom": 19, "magnetic_order": "none"}, "notes_on_the_results": {"notes": ["Every transition is moved up by 0.56 eV, which makes the least direct gap 3.17 eV, as in HSE06. That is also its band gap.", "The transition across r²SCAN+rVV10's least direct gap, at the zone-boundary point k = (0, 1, 0), is weak: its Kane energy 2|p|²/m is 0.01 eV, as a mean over polarisations (0.04 along a, 0.00 along b and 0.00 along c). The first transition at that point whose mean Kane energy is 1 eV or more lies 1.46 eV higher.", "Direct absorption that is under 1 per μm, but can still matter in a thick piece, begins at the least direct gap of 3.17 eV.", "Some polarisation reaches 1 per μm at 3.64 eV, and at 4.32 eV all of them do, a spread of 0.68 eV. By axis, it is first reached at 3.64 eV along a, 4.32 eV along b and 4.24 eV along c.", "Up to 10 eV, the mean ε₂, smoothed, has peaks of 12 at 6.3 eV and 10 at 7.4 eV.", "Sunlight (AM1.5G) offers 1.1 mA/cm² above the band gap of 3.17 eV, of which a film 500 nm thick on a mirror, with no reflection at its front, absorbs 0.2. With only the radiative loss of a perfect absorber with that gap, a film's efficiency would be 0.4%."]}, "run_times": {"this_property": ["HSE06 single point (5 atoms, 72 k-points): 12 s on 16 vCPUs (AMD EPYC).", "r²SCAN+rVV10 single point with independent-particle optics, 2 runs (5 atoms, 135 k-points): 18 s (1 k-point for the optics, 11 empty bands) and 63 s (23 empty bands) on 4 vCPUs (AMD EPYC).", "Together these used 8.6 vCPU-minutes."]}}